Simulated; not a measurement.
{"formula": "Ba3BiO3Cl3", "space_group": "Pnma", "property": "relaxed structure and formation energy", "method": {"name": "r²SCAN+rVV10", "program": "dft"}, "notes": ["A learned potential took the relaxation's first steps, and DFT finished it. No distortion of lower symmetry was looked for, except any that an order of spins or orbitals brings, so the crystal may be unstable against one.", "The values with spin–orbit coupling rest on a further run, with no atom moved. All the others leave it out. In our tests on four compounds of Pb, formation energies lay 0.12 eV per atom below measured enthalpies on average without the coupling, and 0.03 below with it.", "The hull is built from a list of measured and predicted phases of these elements, in the same method. Most of those were relaxed by a learned potential and then loosely by DFT, which in a few left the potential's cell as it was.", "Without spin–orbit coupling, which lowers free atoms of Tl, Pb, Bi and Po, the cohesive energy is too high.", "A label such as Ba1 counts that element's sites, in the structure's order.", "The formation energy is relative to bcc Ba, rhombohedral Bi, O₂ molecules and Cl₂ molecules.", "Our list of phases has no other structure of this formula, so none was compared.", "Without spin–orbit coupling, a wide gap in r²SCAN+rVV10 of an oxide of Bi is typically within about 10% of the measured edge of absorption.", "With spin–orbit coupling a gap in r²SCAN+rVV10 is usually too narrow, so it needn't be nearer the real one than the gap without."], "caution": "Some of these results are doubtful; see the notes after them.", "structure": {"cell": {"a": 7.008, "b": 12.008, "c": 11.963}, "sites": [["Ba", "4c", 0.1479, 0.25, 0.0244], ["Ba", "8d", 0.1714, 0.0685, 0.3884], ["Bi", "4c", 0.0962, 0.25, 0.6309], ["O", "4c", 0.2839, 0.25, 0.4985], ["O", "8d", 0.0712, 0.6277, 0.4444], ["Cl", "4c", 0.4143, 0.25, 0.234], ["Cl", "8d", 0.1135, 0.5061, 0.135]], "relaxed_in": "r²SCAN+rVV10", "before_relaxation": {"source": "a measured one from the Crystallography Open Database", "space_group": "Pnma", "cell": {"a": 7.049, "b": 11.994, "c": 12.089}, "sites": [["Ba", "4c", 0.1451, 0.25, 0.0245], ["Ba", "8d", 0.1686, 0.0683, 0.3872], ["Bi", "4c", 0.0948, 0.25, 0.6268], ["O", "4c", 0.281, 0.25, 0.5], ["O", "8d", 0.072, 0.628, 0.445], ["Cl", "4c", 0.4113, 0.25, 0.2331], ["Cl", "8d", 0.1098, 0.5045, 0.1352]]}}, "values": {"formation_energy_eV_per_atom": -2.692, "energy_above_hull_meV_per_atom": 0, "cohesive_energy_eV_per_atom": 4.86, "band_gap_eV": 4.3, "gap_is_direct": false, "least_direct_gap_eV": 4.34, "density_g_per_cm3": 5.11, "volume_Å3_per_atom": 25.17, "magnetic_order": "none", "formation_energy_with_spin_orbit_eV_per_atom": -2.659, "band_gap_with_spin_orbit_eV": 4.15, "least_direct_gap_with_spin_orbit_eV": 4.18, "dimensions_of_bonding": 3, "is_polar": false, "nearest_neighbours_Å": {"Bi–O": 2.06, "Ba–O": 2.55, "Ba–Cl": 3.13}, "neighbours": {"Ba1": "3 O (1 at 2.57 and 2 at 2.64 Å), 6 Cl (4 at 3.13 to 3.36 and 2 at 3.95 Å) and 1 Bi at 3.65 Å", "Ba2": "3 O (1 at 2.55, 1 at 2.67 and 1 at 2.72 Å) and 5 Cl at 3.18 to 3.40 Å [1 more Cl at 4.02 Å]", "Bi": "3 O (1 at 2.06 and 2 at 2.08 Å) [BiO₃ trigonal pyramid]", "O1 and O2": "1 Bi at 2.06 to 2.08 Å and 3 Ba at 2.55 to 2.72 Å", "Cl1": "6 Ba at 3.13 to 3.33 Å", "Cl2": "6 Ba (4 at 3.19 to 3.40 and 2 at 3.95 to 4.02 Å)"}, "shortest_distances_of_other_pairs_Å": {"Ba–Ba": 3.95}, "lowest_mixture_of_other_formulas": [{"formula": "Ba4OCl6", "space_group": "P6_3mc", "share_of_atoms": 0.55, "formation_energy_eV_per_atom": -3.053, "structure_is_from": "the Materials Project"}, {"formula": "Ba2Bi2O5", "space_group": "P2_1/c", "share_of_atoms": 0.45, "formation_energy_eV_per_atom": -2.157, "structure_is_from": "the Materials Project"}], "energy_above_that_mixture_meV_per_atom": -42}, "measured": ["Measured at an unlisted temperature: a = 7.049 Å, b = 11.994 Å and c = 12.089 Å (Lenz and Müller-Buschbaum, Zeitschrift für anorganische und allgemeine Chemie, 1990; COD 2002519). The relaxed volume is 1.5% smaller. In the measured cell, the relaxed fractional coordinates put every atom within 0.06 Å of its measured place.", "Measured: volume 25.55 Å³/atom (diffraction)."], "notes_on_the_results": {"notes": ["Through its 3 O and 6 Cl, Ba1 shares faces with 6 Ba, edges with 4 Ba and 1 Bi, and corners with 4 Ba and 1 Bi. Through its 3 O and 5 Cl, Ba2 shares faces with 4 Ba, edges with 5 Ba and 1 Bi, and corners with 5 Ba and 1 Bi. Through its 3 O, Bi shares edges with 3 Ba, and corners with 3 Ba.", "The relaxed crystal is itself among the listed phases, one from the Materials Project, and the Materials Project or the COD lists a sample in its space group.", "No moments survive from a start with parallel spins.", "The band gap is indirect, from a point near k = (0.39, 0.06, 0.06) to Γ. The least direct gap lies at Γ. Here k is in the reciprocal axes of the conventional cell.", "Its band edges weren't searched for again with spin–orbit coupling, so its gap with that may be too wide."], "on_the_method": {"known_error": "On compounds with a large volume per atom in our tests, it missed measured formation enthalpies by 0.06 eV per atom and volumes by 1.7% on average. Its competing phases and elements may have used any of our builds. Put on one zero, their energies agreed within 0.13 meV per atom in nine of ten, but about one magnetic run in fifty ended in another state."}}, "run_times": {"relaxation_and_ground_state": ["The learned potential PET-MAD, first guess at the structure, which DFT may not use (40 atoms): 12 s on 4 vCPUs (Intel Xeon).", "r²SCAN+rVV10 single point, 3 runs (40 atoms): from 13 s (12 k-points) to 19 s (54 k-points) on 16 vCPUs (AMD EPYC), summing to 48 s.", "r²SCAN+rVV10 relaxation (40 atoms, 8 k-points, 6 steps): 27 s on 16 vCPUs (AMD EPYC).", "r²SCAN+rVV10 single point with band energies, 2 runs (40 atoms, 12 k-points): 19 s (bands at 16 k-points) and 55 s (bands at 47 k-points) on 16 vCPUs (AMD EPYC).", "r²SCAN+rVV10+SOC single point with band energies (40 atoms, 12 k-points, bands at 12 k-points): 56 s on 16 vCPUs (AMD EPYC).", "Together these used 55 vCPU-minutes."]}}